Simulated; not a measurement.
{"material": "amorphous SiO₂/largely crystalline HfO₂ with an oxide layer of 50% Gd and 50% Ge", "family": "dipole layers between amorphous silica and largely crystalline hafnia", "design": {"dopant": "Ge", "codopant": "Gd", "share": 50}, "added_cations_1e14_per_cm2": {"Gd": 3.63, "Ge": 3.63}, "method": "Learned potentials made this structure. NEP89 quenched the two films, and PET-MAD relaxed them, and then, with every mass set to 25 u, melted the middle of the stack at 5000 K, held it at 3200 K for 4.5 ps, cooled it to 1400 K in 9 ps and then to 100 K, and relaxed it. r²SCAN in VASP at 420 eV (PAW, Γ point, dipole correction) then relaxed it for up to 12 steps, towards 0.12 eV/Å. Atoms tagged 0 stayed where the potentials put them, and those tagged 2 moved as one body. A threshold shift is the vacuum step of a blank, which is the same stack with a layer of HfO₂, less this stack's. The learned potential is poor for open 4f shells, so it melted Y in place of Gd, and only the DFT relaxation tells the two apart. There Gd is trivalent, with its 4f electrons held in the core, so their levels are left out of the gap. Our DFT code has no PAW file of Eu, Gd or Yb with 4f in the core, so VASP calculated these cells. The undoped ones are our DFT code's.", "check_against_measurements": "This method missed its check: for six elements, differences between mean shifts were 0.32 V off, where 0.25 was allowed and predicting no change gives 0.44. That supports a large change's direction, and not its size. The other quantities are unchecked. Measured with Gd alone, in other stacks: about −0.35 V from a cap of unknown dose, though +0.11 V without the gate's silicon overlayer (Caraveo-Frescas et al., Applied Physics Letters, 2012). No measured shift was compared for Ge.", "limits": "There is no silicon channel, gate metal or fixed charge, and the layer was put at the interface by hand. The potentials have no explicit long-range electrostatics. PET-MAD's energies favour large dipoles more than r²SCAN's do, so it probably exaggerates differences between layers. The slab's free faces can set its gap. The melt's height is fixed by an assumed volume for each oxide, which the added thickness mostly repeats.", "note": "This is one small glass. Its step scatters from glass to glass by 0.6 to 1.2 V, depending on the layer, so only the mean of many is a prediction. A state's shares are of its weight inside VASP's PAW spheres, and another division would give other shares.", "zero_of_the_shifts": "The blank only adds HfO₂ to HfO₂, which should shift nothing, yet its vacuum step lies 0.26 ± 0.05 V from that of the stack with no layer, for an unknown cause. So the zero of these shifts is unsure by about that much, and those from the blank were mostly more negative than the measured ones.", "threshold_shift_of_all_cells_V": {"mean": -0.28, "standard_error": 0.069, "cells": 125, "mean_from_the_stack_with_no_layer": -0.024}, "r2SCAN": {"vacuum_step_hafnia_less_silica_eV": -0.768, "slab_gap_eV": 4.213, "highest_filled_state_shares": {"O": 0.91, "Si": 0.0, "Hf": 0.07, "Gd": 0.02, "Ge": 0.0}, "lowest_empty_state_shares": {"O": 0.41, "Si": 0.05, "Hf": 0.11, "Gd": 0.24, "Ge": 0.19}, "threshold_shift_V": -0.854, "largest_force_left_eV_per_angstrom": 0.085, "dopants": {"Gd": {"effective_coordination_number": 5.13, "oxygen_bond_angstrom": 2.298, "share_of_its_oxygens_on_Si": 0.25, "share_of_its_oxygens_on_Hf": 0.56}, "Ge": {"effective_coordination_number": 3.95, "oxygen_bond_angstrom": 1.747, "share_of_its_oxygens_on_Si": 0.43, "share_of_its_oxygens_on_Hf": 0.29}}, "Si_O_Si_bridges": 44, "oxygens_on_one_Si": 8, "O_O_bonds": 0}, "structure_from_the_learned_potentials": {"cell_angstrom": [10.5, 10.5, 29.0], "elements": "O Si O Si O O O Si Si Si Si O O O O O O O Si O O O O O O O O Si Si O O O Si Si Si Si O O O O O Si O Si Si O O Si O O O Si Si Si O O Si O O O O O O O O O O Si Si O O Si O O O O Hf O Hf O Hf O O O O O O O Hf O O O O Hf O Hf Hf Hf Hf Hf O O O O O O O O Hf Hf O O O O O O O O Hf Hf O O Hf O Hf O O Hf O Hf O Hf O O Hf O Hf O Hf Hf O Hf O O O O Gd O Ge O O Gd O O O O Ge Ge Ge O Gd Gd O O O O", "tags": "1110001101110111100011001101110100101100111100011110000000010000010000011221121111111212211212212211222212111121112221121222222221121121221211221111111111111111111111", "positions_angstrom": [[8.563, 4.672, 12.201], [4.037, 0.96, 13.192], [6.582, 2.41, 10.077], [8.991, 2.382, 6.302], [5.299, 9.043, 7.201], [9.316, 6.219, 5.216], [2.73, 0.029, 12.827], [9.693, 1.394, 10.961], [4.609, 7.704, 7.784], [1.278, 3.236, 10.508], [5.795, 2.544, 11.527], [2.187, 10.065, 10.176], [9.418, 9.768, 7.563], [0.321, 0.448, 11.603], [6.9, 5.661, 9.595], [3.653, 2.228, 14.103], [4.265, 5.237, 9.456], [3.86, 3.095, 8.089], [1.38, 1.75, 6.66], [6.755, 5.609, 5.208], [10.432, 2.495, 10.029], [4.939, 7.668, 9.36], [10.026, 8.776, 5.214], [5.055, 3.831, 5.949], [4.854, 3.852, 11.626], [8.614, 0.8, 9.922], [8.08, 2.36, 7.655], [5.432, 6.234, 9.979], [9.859, 5.185, 11.401], [10.207, 8.545, 9.927], [10.437, 7.407, 7.413], [6.684, 2.634, 12.877], [5.292, 5.45, 5.882], [2.692, 6.386, 6.233], [2.645, 0.893, 9.372], [8.342, 5.941, 8.841], [5.28, 6.398, 11.571], [9.516, 5.36, 9.803], [0.071, 2.704, 6.574], [8.96, 0.892, 5.597], [1.823, 4.324, 9.498], [1.673, 10.109, 11.684], [0.666, 4.189, 11.728], [10.17, 8.237, 11.541], [9.948, 10.167, 6.065], [8.339, 5.241, 7.4], [8.464, 3.611, 5.382], [7.494, 1.534, 8.99], [9.027, 9.075, 12.315], [1.189, 8.617, 12.143], [4.859, 1.224, 11.812], [4.161, 2.634, 6.567], [5.199, 0.071, 7.716], [8.218, 5.172, 5.782], [0.951, 0.298, 6.062], [2.693, 2.35, 5.895], [10.4, 7.28, 5.782], [2.547, 5.174, 7.326], [3.906, 0.121, 8.694], [10.175, 6.673, 11.919], [8.208, 7.57, 8.682], [5.4, 6.366, 7.249], [3.919, 6.022, 5.198], [6.625, 0.3, 8.423], [1.715, 1.569, 8.224], [2.475, 2.083, 10.567], [4.995, 1.237, 6.59], [9.597, 8.398, 8.413], [3.162, 4.442, 8.653], [3.12, 7.67, 7.127], [1.366, 6.71, 5.381], [4.683, 5.222, 12.522], [10.133, 6.114, 20.156], [1.807, 9.634, 23.797], [1.808, 6.136, 23.802], [7.844, 4.718, 18.624], [9.615, 4.202, 19.515], [1.805, 2.634, 23.798], [6.65, 9.616, 18.484], [1.144, 5.95, 15.249], [3.908, 0.893, 19.627], [10.306, 8.658, 14.722], [2.87, 2.734, 19.418], [0.302, 7.878, 18.202], [2.213, 8.446, 16.585], [4.212, 4.387, 21.788], [8.165, 9.72, 19.876], [9.461, 4.392, 21.787], [2.957, 7.885, 23.373], [5.319, 2.698, 20.201], [3.005, 6.188, 19.211], [9.465, 7.884, 21.788], [2.359, 2.911, 16.39], [2.954, 0.885, 23.37], [6.732, 0.887, 21.985], [1.49, 9.554, 18.109], [0.371, 9.634, 22.268], [5.622, 6.136, 22.272], [4.085, 7.835, 19.729], [9.455, 8.004, 19.672], [9.458, 0.891, 21.785], [1.487, 4.387, 21.983], [9.498, 9.638, 23.736], [9.496, 2.639, 23.738], [6.563, 2.522, 16.509], [9.5, 6.136, 23.744], [5.942, 9.916, 16.491], [7.808, 7.708, 18.487], [8.457, 1.908, 16.179], [6.678, 2.779, 18.614], [6.736, 4.388, 21.982], [9.643, 2.798, 17.555], [2.848, 0.735, 17.795], [5.431, 6.144, 20.159], [4.208, 0.886, 21.788], [7.059, 6.136, 23.801], [4.249, 9.637, 23.746], [3.631, 5.474, 15.97], [3.979, 4.412, 19.709], [8.203, 0.887, 23.37], [0.191, 9.661, 20.109], [4.249, 6.134, 23.741], [8.208, 7.885, 23.372], [1.492, 7.886, 21.982], [2.954, 4.384, 23.372], [7.055, 2.638, 23.799], [6.739, 7.885, 21.984], [5.618, 2.637, 22.272], [7.058, 9.635, 23.798], [9.339, 0.888, 19.553], [4.893, 0.064, 14.286], [5.62, 9.635, 22.273], [0.227, 2.495, 20.087], [5.386, 1.056, 18.341], [0.369, 2.637, 22.269], [8.172, 2.561, 19.932], [8.206, 4.387, 23.371], [1.483, 0.886, 21.981], [1.288, 2.481, 17.974], [0.371, 6.137, 22.272], [0.832, 4.466, 18.371], [6.49, 6.169, 18.228], [4.214, 7.892, 21.791], [4.245, 2.636, 23.74], [8.642, 0.411, 14.873], [3.175, 5.46, 13.011], [1.736, 7.844, 14.513], [4.61, 7.818, 14.733], [5.778, 9.13, 14.962], [5.602, 5.181, 13.876], [5.273, 7.942, 18.189], [1.622, 6.252, 17.368], [7.264, 8.593, 14.256], [6.436, 6.241, 16.283], [5.268, 4.343, 18.222], [5.377, 9.671, 20.126], [8.866, 9.355, 14.1], [8.288, 3.233, 13.154], [5.067, 6.132, 15.253], [7.901, 0.812, 17.984], [4.469, 1.494, 16.247], [2.341, 4.235, 14.619], [2.868, 9.458, 19.609], [8.82, 3.315, 14.769], [0.248, 0.614, 17.956], [9.115, 1.973, 12.308]]}, "structure_after_r2SCAN": {"cell_angstrom": [10.5, 10.5, 29.0], "elements": "O Si O Si O O O Si Si Si Si O O O O O O O Si O O O O O O O O Si Si O O O Si Si Si Si O O O O O Si O Si Si O O Si O O O Si Si Si O O Si O O O O O O O O O O Si Si O O Si O O O O Hf O Hf O Hf O O O O O O O Hf O O O O Hf O Hf Hf Hf Hf Hf O O O O O O O O Hf Hf O O O O O O O O Hf Hf O O Hf O Hf O O Hf O Hf O Hf O O Hf O Hf O Hf Hf O Hf O O O O Gd O Ge O O Gd O O O O Ge Ge Ge O Gd Gd O O O O", "tags": "1110001101110111100011001101110100101100111100011110000000010000010000011221121111111212211212212211222212111121112221121222222221121121221211221111111111111111111111", "positions_angstrom": [[8.566, 4.599, 12.258], [4.121, 0.731, 13.054], [6.591, 2.42, 10.021], [8.991, 2.382, 6.302], [5.299, 9.043, 7.201], [9.316, 6.219, 5.216], [2.794, -0.133, 12.674], [9.698, 1.309, 10.958], [4.609, 7.704, 7.784], [1.266, 3.164, 10.482], [5.762, 2.471, 11.444], [2.104, 9.998, 10.068], [9.418, 9.768, 7.563], [0.323, 0.357, 11.612], [6.892, 5.676, 9.593], [3.725, 1.967, 13.995], [4.252, 5.258, 9.435], [3.86, 3.095, 8.089], [1.38, 1.75, 6.66], [6.755, 5.609, 5.208], [10.433, 2.402, 10.002], [4.934, 7.671, 9.366], [10.026, 8.776, 5.214], [5.055, 3.831, 5.949], [4.743, 3.73, 11.524], [8.602, 0.748, 9.916], [8.08, 2.36, 7.655], [5.423, 6.232, 9.982], [9.837, 5.088, 11.41], [10.247, 8.47, 9.896], [10.437, 7.407, 7.413], [6.652, 2.564, 12.783], [5.292, 5.45, 5.882], [2.692, 6.386, 6.233], [2.625, 0.854, 9.36], [8.342, 5.941, 8.841], [5.23, 6.303, 11.577], [9.476, 5.299, 9.815], [0.071, 2.704, 6.574], [8.96, 0.892, 5.597], [1.829, 4.267, 9.497], [1.664, 9.99, 11.607], [0.642, 4.085, 11.71], [10.185, 8.121, 11.492], [9.948, 10.167, 6.065], [8.339, 5.241, 7.4], [8.464, 3.611, 5.382], [7.508, 1.52, 8.98], [9.005, 8.942, 12.21], [1.201, 8.5, 12.058], [4.91, 1.084, 11.674], [4.161, 2.634, 6.567], [5.199, 0.071, 7.716], [8.218, 5.172, 5.782], [0.951, 0.298, 6.062], [2.693, 2.35, 5.895], [10.4, 7.28, 5.782], [2.547, 5.174, 7.326], [3.906, 0.121, 8.694], [10.215, 6.567, 11.908], [8.208, 7.57, 8.682], [5.4, 6.366, 7.249], [3.919, 6.022, 5.198], [6.625, 0.3, 8.423], [1.715, 1.569, 8.224], [2.463, 2.014, 10.575], [4.995, 1.237, 6.59], [9.597, 8.398, 8.413], [3.162, 4.442, 8.653], [3.12, 7.67, 7.127], [1.366, 6.71, 5.381], [4.57, 5.09, 12.442], [10.077, 5.655, 19.966], [1.744, 9.16, 23.624], [1.745, 5.662, 23.628], [7.774, 4.254, 18.519], [9.56, 3.728, 19.366], [1.742, 2.16, 23.624], [6.594, 9.161, 18.342], [1.006, 5.493, 15.114], [3.852, 0.413, 19.486], [10.277, 8.264, 14.561], [2.831, 2.264, 19.29], [0.205, 7.475, 18.031], [2.136, 8.034, 16.427], [4.149, 3.913, 21.614], [8.105, 9.265, 19.705], [9.398, 3.918, 21.613], [2.895, 7.411, 23.2], [5.262, 2.252, 20.052], [2.958, 5.73, 19.075], [9.402, 7.41, 21.615], [2.338, 2.53, 16.292], [2.891, 0.411, 23.197], [6.67, 0.413, 21.811], [1.424, 9.122, 17.946], [0.309, 9.16, 22.094], [5.56, 5.662, 22.099], [4.035, 7.37, 19.566], [9.391, 7.547, 19.517], [9.395, 0.417, 21.612], [1.424, 3.913, 21.81], [9.435, 9.164, 23.562], [9.433, 2.165, 23.564], [6.52, 2.11, 16.423], [9.437, 5.662, 23.57], [5.903, 9.521, 16.362], [7.748, 7.233, 18.368], [8.413, 1.533, 16.098], [6.623, 2.334, 18.518], [6.674, 3.914, 21.808], [9.601, 2.392, 17.464], [2.776, 0.307, 17.676], [5.376, 5.678, 19.994], [4.145, 0.412, 21.614], [6.996, 5.662, 23.627], [4.186, 9.163, 23.572], [3.515, 5.21, 15.858], [3.91, 3.955, 19.552], [8.141, 0.413, 23.196], [0.131, 9.207, 19.947], [4.186, 5.66, 23.568], [8.145, 7.411, 23.198], [1.429, 7.412, 21.808], [2.891, 3.91, 23.198], [6.993, 2.164, 23.625], [6.676, 7.411, 21.81], [5.556, 2.163, 22.098], [6.995, 9.161, 23.625], [9.289, 0.425, 19.402], [4.962, -0.222, 14.106], [5.557, 9.161, 22.099], [0.178, 2.016, 19.931], [5.345, 0.592, 18.238], [0.306, 2.163, 22.095], [8.129, 2.093, 19.799], [8.143, 3.913, 23.198], [1.42, 0.412, 21.808], [1.253, 2.03, 17.866], [0.308, 5.663, 22.098], [0.81, 3.985, 18.282], [6.443, 5.703, 18.114], [4.151, 7.418, 21.617], [4.183, 2.162, 23.566], [8.644, 0.082, 14.775], [3.06, 5.365, 12.932], [1.718, 7.355, 14.328], [4.573, 7.512, 14.605], [5.762, 8.806, 14.799], [5.461, 4.889, 13.791], [5.236, 7.489, 18.04], [1.498, 5.811, 17.26], [7.251, 8.247, 14.113], [6.388, 5.838, 16.173], [5.2, 3.884, 18.069], [5.319, 9.196, 19.97], [8.849, 9.028, 14.01], [8.247, 3.124, 13.155], [4.988, 5.842, 15.188], [7.862, 0.379, 17.838], [4.424, 1.132, 16.148], [2.307, 3.861, 14.494], [2.82, 8.976, 19.419], [8.724, 3.043, 14.784], [0.185, 0.182, 17.796], [9.138, 1.92, 12.295]]}, "run_times": ["melt and quench of 2 cells with the learned potential PET-MAD, 64 runs (166 atoms): 2,104 to 4,694 s each on 4 vCPUs (AMD EPYC, Intel Xeon).", "r²SCAN relaxation in VASP, 128 runs (166 atoms): 551 to 18,823 s each on 16 vCPUs (AMD EPYC, Intel Xeon).", "HSE06 single point in VASP, 4 runs (166 atoms): 1,430 to 2,333 s each on 16 vCPUs (AMD EPYC, Intel Xeon)."]}